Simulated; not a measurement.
{"formula": "Sc3SiS2", "space_group": "Immm", "property": "relaxed structure and formation energy", "method": {"name": "r²SCAN", "program": "dft", "known_error": "On compounds other than oxides and halides in our tests, it missed measured formation enthalpies by 0.06 eV per atom and volumes by 1.6% on average. Its competing phases and elements may have used any of our builds. Put on one zero, their energies agreed within 0.13 meV per atom in nine of ten, but about one magnetic run in fifty ended in another state."}, "notes": ["A learned potential took the relaxation's first steps, and DFT finished it. No distortion of lower symmetry was looked for, except any that an order of spins or orbitals brings, so the crystal may be unstable against one.", "The hull is built from a list of measured and predicted phases of these elements, in the same method. Most of those were relaxed by a learned potential and then loosely by DFT, which in a few left the potential's cell as it was.", "In our tests the cohesive energies of 22 transition metals missed by 0.4 eV per atom on average, and a compound carries its elements' errors in proportion.", "The states at the Fermi level are averaged over about 0.1 eV.", "A label such as Sc1 counts that element's sites, in the structure's order.", "The formation energy is relative to hcp Sc (ferromagnetic in r²SCAN, unlike the real metal; the moments lower that metal by about 40 meV per Sc atom), diamond Si and orthorhombic S₈.", "Our list of phases has no other structure of this formula, so none was compared."], "values": {"formation_energy_eV_per_atom": -1.702, "energy_above_hull_meV_per_atom": 10, "cohesive_energy_eV_per_atom": 5.48, "band_gap_eV": 0.0, "states_at_fermi_level_per_eV_per_atom": 0.29, "unenhanced_sommerfeld_coefficient_mJ_per_K2_per_mol_of_atoms": 0.67, "density_g_per_cm3": 3.36, "volume_Å3_per_atom": 18.7, "magnetic_order": "none", "dimensions_of_bonding": 3, "is_polar": false, "nearest_neighbours_Å": {"Sc–Si": 2.64, "Sc–S": 2.65}, "neighbours": {"Sc1": "2 Si at 2.65 Å and 4 S at 2.66 Å", "Sc2": "2 Si at 2.64 Å and 4 S (2 at 2.65 and 2 at 2.66 Å)", "Si": "6 Sc (4 at 2.64 and 2 at 2.65 Å) [octahedron]", "S": "6 Sc (2 at 2.65 and 4 at 2.66 Å) [SSc₆ octahedron]"}, "shortest_distances_of_other_pairs_Å": {"Sc–Sc": 3.73, "Si–Si": 3.74}, "lowest_mixture_of_other_formulas": [{"formula": "Sc4SiS3", "space_group": "I4/mmm", "share_of_atoms": 0.889, "formation_energy_eV_per_atom": -1.817, "structure_is_by_analogy": true}, {"formula": "ScSi", "space_group": "Cmcm", "share_of_atoms": 0.111, "formation_energy_eV_per_atom": -0.87, "structure_is_from": "the Materials Project"}], "energy_above_that_mixture_meV_per_atom": 10}, "structure": {"cell": {"a": 3.742, "b": 5.302, "c": 11.309}, "sites": [["Sc", "2a", 0, 0, 0], ["Sc", "4i", 0, 0, 0.335], ["Si", "2d", 0.5, 0, 0.5], ["S", "4j", 0.5, 0, 0.1672]], "relaxed_in": "r²SCAN", "before_relaxation": {"source": "a calculated one, made by putting other elements into a structure from the Materials Project or the Crystallography Open Database and relaxing it with the learned potential PET-OMat", "space_group": "Immm", "cell": {"a": 3.76, "b": 5.297, "c": 11.286}, "sites": [["Sc", "2a", 0, 0, 0], ["Sc", "4i", 0, 0, 0.3344], ["Si", "2d", 0.5, 0, 0.5], ["S", "4j", 0.5, 0, 0.1668]]}}, "notes_on_the_results": {"notes": ["Through its 4 S, Sc1 shares edges with 4 Sc, and corners with 12 Sc (Sc–S–Sc 90 to 180°). Through its 4 S, Sc2 shares edges with 5 Sc, and corners with 10 Sc (Sc–S–Sc 89 to 180°). That count leaves out Si.", "The relaxed crystal is itself among the listed phases, one built by analogy with a form of Y₃SiS₂.", "No lower state came from starting with parallel spins."]}, "run_times": {"relaxation_and_ground_state": ["The learned potential PET-MAD, first guess at the structure, which DFT may not use (6 atoms): 13 s on 4 vCPUs (AMD EPYC).", "r²SCAN single point, 5 runs (6 atoms): from 6 s (320 k-points, light settings) to 14 s (960 k-points) on 4 vCPUs (AMD EPYC), summing to 48 s.", "r²SCAN relaxation (6 atoms, 320 k-points, 5 steps): 11 s on 4 vCPUs (AMD EPYC).", "r²SCAN relaxation (6 atoms, 960 k-points, 3 steps): 9 s on 16 vCPUs (AMD EPYC).", "r²SCAN single point with band energies (6 atoms, 432 k-points, bands at 327 k-points): 8 s on 16 vCPUs (AMD EPYC).", "Together these used 9.3 vCPU-minutes."]}}